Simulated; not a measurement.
{"title": "Si dissolved in MoP", "series": ["Guests in MoP, between the sites", "Guests in MoP, on the Mo site", "Guests in MoP, on the P site", "Si in conducting borides, oxides and phosphides, between the sites", "Si in conducting borides, oxides and phosphides, on a metal's site", "Si in conducting borides, oxides and phosphides, on a non-metal's site"], "method": "Plane-wave PAW DFT in our DFT code, in a neutral periodic cell of the ideal crystal, of fixed size, at 0 K, with no zero-point energy or spin–orbit coupling. The learned potentials PET-MAD-S 1.6 and PET-OMat-S 1.0 proposed starting structures, and give none of the values. r²SCAN relaxed them with quicker settings: a 2×2×2 k-mesh, a smearing of 0.2 eV, coarser grids, larger cores for a host's late metals, and plane waves that fade out around 390 eV. r²SCAN's energies are single points at those structures, on a 5×5×5 mesh (interpolated from a coarser one) with that cutoff at 450 eV and a search for lower electronic and magnetic states, and are extrapolated from a smearing of 0.1 eV to none. PBEsol, RPBE and optB86b-vdW gave single points on the coarse mesh, with spin only where r²SCAN has moments and with those structures stretched to each one's own lattice, and take r²SCAN's correction for the mesh.", "definitions": "A solution energy is that of putting one guest atom in the crystal, and is positive where that costs energy. The guest comes from diamond-cubic Si. A removed host atom goes to a reservoir at either of two limits. Each is where the host meets that pure element (body-centred cubic Mo; black P) or, if that comes first, where the other element's vacancies cost nothing. Each method has its own limits, which are named as in r²SCAN. These are outer bounds, which ignore antisites, the host's other compounds and any that the guest would form. A relaxation volume is by how much the defect would swell the crystal at a fixed shape (which the bulk modulus also assumes), from the cell's pressure. The strain energy is roughly what that swelling would take off the solution energy, and hasn't been taken off. A route's highest saddle includes the making of any vacancy, and so is its activation energy in equilibrium, along its easiest direction. Routes and sites that aren't listed aren't compared, and may be lower.", "known_errors": "These solution energies haven't been checked against measurements. Interstitials' barriers in compounds haven't been checked against measurements. In compounds, activation energies were on average 51% off the measured ones, and 9 of 10 were too high. That misses our mark for the values. In tests, a final mesh 1.6 times as dense moved 9 solution energies by 0.03 eV on average (0.9% of their size, and 0.06 eV at most). Cells of twice the size moved 15 solution energies by 0.05 eV on average (1.4% of their size, and 0.19 eV at most). VASP in our DFT code's place moved 9 solution energies by 0.01 eV on average (0.3% of their size, and 0.03 eV at most).", "doubts": ["Some of these results are doubtful; see the notes after them."], "host": {"name": "MoP", "structure": "WC type", "space_group": "P-6m2 (187)", "r²SCAN lattice constants, Å": [3.236, 3.236, 3.181], "r²SCAN bulk modulus, GPa": 233, "supercell": "128 sites, at least 12.73 Å from their images", "formation energy, eV per atom": {"r²SCAN": -0.71, "PBEsol": -0.76, "RPBE": -0.63, "optB86b-vdW": -0.69}, "r²SCAN mean Bader charges, e": {"Mo": 0.81, "P": -0.81}, "r²SCAN chemical potentials, in eV from the pure elements'": {"Mo-rich": {"Mo": 0.0, "P": -1.41}, "P-rich": {"Mo": -1.41, "P": 0.0}}}, "sites": {"on the Mo site": {"solution energy, eV": {"against pure Mo": {"r²SCAN": 4.17, "PBEsol": 3.76, "RPBE": 3.7, "optB86b-vdW": 3.77}, "Mo-rich": {"r²SCAN": 4.17, "PBEsol": 3.76, "RPBE": 3.7, "optB86b-vdW": 3.77}, "P-rich": {"r²SCAN": 2.76, "PBEsol": 2.23, "RPBE": 2.45, "optB86b-vdW": 2.4}}, "agreement": "r²SCAN, PBEsol, RPBE and optB86b-vdW put its value against pure Mo from 3.70 to 4.17 eV, a spread of 11% of r²SCAN's value.", "in r²SCAN": {"guest's nearest atoms' distances, Å": {"P": [2.35, 2.35, 2.36, 2.36, 2.87, 2.88], "Mo": [2.77, 2.77]}, "guest's Bader charge, e": 0.92, "guest's Bader volume, Å³": 11.4, "guest's moment, μB": 0.0, "relaxation volume, Å³": 4.3, "those distances in the perfect crystal, Å": {"P": [2.45, 2.45, 2.45, 2.45, 2.45, 2.45], "Mo": [3.18, 3.18]}, "guest's distance from the site, Å": 0.54, "largest move of a host atom, Å": 0.06, "strain energy of the fixed cell, eV": 0.01, "atoms around the guest (x y z from it, Å)": "P 0.49 1.63 1.62; P -1.17 -1.24 1.62; P -1.16 -1.24 -1.64; P 0.49 1.62 -1.64; Mo -2.76 -0.25 -0.01; Mo -1.16 2.52 -0.01; P 2.06 -1.19 1.59; P 2.07 -1.19 -1.61; Mo 0.47 -0.27 3.19; Mo 0.47 -0.27 -3.21; Mo -1.16 -3.12 -0.01; Mo 2.13 2.57 -0.01"}}, "on the P site": {"solution energy, eV": {"against pure P": {"r²SCAN": 0.8, "PBEsol": 0.73, "RPBE": 0.63, "optB86b-vdW": 0.73}, "Mo-rich": {"r²SCAN": -0.61, "PBEsol": -0.8, "RPBE": -0.63, "optB86b-vdW": -0.64}, "P-rich": {"r²SCAN": 0.8, "PBEsol": 0.73, "RPBE": 0.63, "optB86b-vdW": 0.73}}, "agreement": "r²SCAN, PBEsol, RPBE and optB86b-vdW put its value against pure P from 0.63 to 0.80 eV, a spread of 21% of r²SCAN's value.", "in r²SCAN": {"guest's nearest atoms' distances, Å": {"Mo": [2.48, 2.48, 2.48, 2.48, 2.49, 2.49], "P": [3.17, 3.17, 3.22, 3.22, 3.22, 3.22, 3.23, 3.23]}, "guest's Bader charge, e": -0.1, "guest's Bader volume, Å³": 13.6, "guest's moment, μB": 0.0, "relaxation volume, Å³": 1.1, "those distances in the perfect crystal, Å": {"Mo": [2.45, 2.45, 2.45, 2.45, 2.45, 2.45], "P": [3.18, 3.18]}, "guest's distance from the site, Å": 0.0, "largest move of a host atom, Å": 0.03, "strain energy of the fixed cell, eV": 0.0, "atoms around the guest (x y z from it, Å)": "Mo -1.64 0.95 1.61; Mo -1.64 0.95 -1.61; Mo 0.00 -1.89 1.61; Mo 1.64 0.95 -1.61; Mo 1.64 0.95 1.61; Mo 0.00 -1.89 -1.61; P 0.00 0.00 3.17; P 0.00 0.00 -3.17; P 1.61 -2.79 0.00; P 3.22 0.00 0.00; P 1.61 2.79 0.00; P -1.61 -2.79 0.00; P -3.23 0.00 0.00; P -1.62 2.79 0.00"}}, "added, as an interstitial": {"solution energy, eV": {"r²SCAN": 4.69, "PBEsol": 4.64, "RPBE": 4.61, "optB86b-vdW": 4.75}, "agreement": "r²SCAN, PBEsol, RPBE and optB86b-vdW put it from 4.61 to 4.75 eV, a spread of 3% of r²SCAN's value.", "in r²SCAN": {"form": "The guest lies off the sites, 1.87 Å from the nearest.", "guest's nearest atoms' distances, Å": {"P": [2.14, 2.14, 2.15], "Mo": [2.48, 2.48, 2.48, 2.48, 2.48, 2.48]}, "guest's Bader charge, e": 1.16, "guest's Bader volume, Å³": 7.8, "guest's moment, μB": 0.0, "relaxation volume, Å³": 14.0, "atoms around the guest (x y z from it, Å)": "P -0.01 -2.14 0.00; P 1.85 1.08 0.00; P -1.86 1.07 0.00; Mo 1.65 -0.95 1.58; Mo 0.00 1.91 1.58; Mo -1.65 -0.95 1.58; Mo 1.65 -0.95 -1.59; Mo 0.00 1.90 -1.58; Mo -1.65 -0.95 -1.58", "strain energy of the fixed cell, eV": 0.08}}}, "compared": {"Mo-rich": {"lowest of these sites": {"r²SCAN": "P site", "PBEsol": "P site", "RPBE": "P site", "optB86b-vdW": "P site"}, "each route's highest saddle over the guest on its lowest site, eV": {"as an interstitial": {"r²SCAN": 6.37, "PBEsol": 6.38, "RPBE": 6.08, "optB86b-vdW": 6.25}, "by Mo vacancies": {"r²SCAN": 9.93, "PBEsol": 10.17, "RPBE": 9.24, "optB86b-vdW": 9.65}, "by P vacancies": {"r²SCAN": 3.77, "PBEsol": 3.62, "RPBE": 3.38, "optB86b-vdW": 3.69}}, "lowest of these routes": {"r²SCAN": "by P vacancies", "PBEsol": "by P vacancies", "RPBE": "by P vacancies", "optB86b-vdW": "by P vacancies"}}, "P-rich": {"lowest of these sites": {"r²SCAN": "P site", "PBEsol": "P site", "RPBE": "P site", "optB86b-vdW": "P site"}, "each route's highest saddle over the guest on its lowest site, eV": {"as an interstitial": {"r²SCAN": 4.96, "PBEsol": 4.86, "RPBE": 4.82, "optB86b-vdW": 4.88}, "by Mo vacancies": {"r²SCAN": 5.69, "PBEsol": 5.59, "RPBE": 5.47, "optB86b-vdW": 5.54}, "by P vacancies": {"r²SCAN": 5.19, "PBEsol": 5.15, "RPBE": 4.64, "optB86b-vdW": 5.06}}, "lowest of these routes": {"r²SCAN": "as an interstitial", "PBEsol": "as an interstitial", "RPBE": "by P vacancies", "optB86b-vdW": "as an interstitial"}}}, "notes_on_the_results": {"doubts": ["The route by Mo vacancies has doubts, which its own record lists."]}, "run_times": ["r²SCAN relaxation of the perfect supercell, in our DFT code (128 atoms): 72 s on 16 vCPUs (AMD EPYC).", "r²SCAN single points at the full cutoff, on the fine mesh with a search for lower electronic states, and on the coarse mesh, in our DFT code, 3 runs (128 to 129 atoms): 1,116 to 2,542 s each on 16 vCPUs (Intel Xeon).", "single points in PBEsol, RPBE, optB86b-vdW, in our DFT code, 4 runs (128 to 129 atoms): 131 to 2,132 s each on 8 vCPUs (AMD EPYC, Intel Xeon).", "relaxations of a reference crystal or molecule in each functional, in our DFT code, 8 runs (1 to 8 atoms): 5 to 62 s each on 8 vCPUs (AMD EPYC).", "a search for single sites' forms with the learned potential PET-OMat-S 1.0, which only proposes structures, 2 runs (128 atoms): 68 to 69 s each on 4 vCPUs (AMD EPYC, Intel Xeon).", "r²SCAN relaxations of one site, in our DFT code, 2 runs (128 atoms): 137 to 309 s each on 8 vCPUs (AMD EPYC).", "r²SCAN single points at the full cutoff, on the fine mesh with a search for lower electronic states, and on the coarse mesh, in our DFT code, 3 runs (128 to 129 atoms): 398 to 848 s each on 32 vCPUs (AMD EPYC).", "a search for forms and paths with the learned potential PET-OMat-S 1.0, which only proposes structures (129 atoms): 587 s on 8 vCPUs (Intel Xeon).", "a stretch of the search for the lowest path, which is many r²SCAN relaxations and elastic bands, in our DFT code (129 atoms): 1,221 s on 16 vCPUs (AMD EPYC).", "single points in HSE06, in our DFT code (129 atoms): 57 s on one H100."]}